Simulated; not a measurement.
{"title": "Diffusion of Cu through TaB₂, by Ta vacancies", "series": ["Cu in conducting borides, oxides and phosphides, on a metal's site", "Guests in TaB₂, on the Ta site"], "method": "Plane-wave PAW DFT in our DFT code, in a neutral periodic cell of the ideal crystal, of fixed size, at 0 K, with no zero-point energy or spin–orbit coupling. The learned potential PET-OMat-S 1.0 proposed starting structures, and gives none of the values. r²SCAN relaxed them with quicker settings: a 2×2×2 k-mesh, a smearing of 0.2 eV, coarser grids, larger cores for a host's late metals, and plane waves that fade out around 390 eV. r²SCAN's energies are single points at those structures, on a 6×6×5 mesh (interpolated from a coarser one) with that cutoff at 450 eV and a search for lower electronic and magnetic states, and are extrapolated from a smearing of 0.1 eV to none. PBEsol, RPBE and optB86b-vdW gave single points on the coarse mesh, with spin only where r²SCAN has moments and with those structures stretched to each one's own lattice, and take r²SCAN's correction for the mesh. HSE06 did likewise at r²SCAN's lattice, for r²SCAN's lowest form and highest saddle alone, though a hybrid on so coarse a mesh is unreliable in a conductor. Tantalum has 13 valence electrons.", "search": "The potential found 9 forms and tried 63 paths between them. r²SCAN then made 13 relaxations, screened the saddles that could matter by single points, and made 9 climbing-image elastic bands, from bent starts. No saddle's vibrations were calculated. The search allows one vacancy, within 5.6 Å of the guest, and at most one host atom on a wrong site, so it leaves out clusters of vacancies. This is diffusion through the perfect lattice, while in a real film grain boundaries are often much faster.", "definitions": "The migration barrier is the highest saddle of the lowest path found on which the guest can travel without end, over the defect's lowest form. The pair has to travel as a whole, so the vacancy must also get round the guest, or leave it and come back. A binding energy is positive where the two attract. The activation energies are the highest saddle over the lone guest on its site, with and without the cost of making the vacancy, and hold at low temperature while few guests are paired. But where a vacancy costs less than the binding energy, most guests on these sites are paired in equilibrium, so the one with equilibrium vacancies counts from the pair, and equals the migration barrier. Clusters aren't allowed for. A guest that prefers another sort of site has to pay that difference too. A removed host atom joins its own pure element (body-centred cubic Ta; α-rhombohedral B), so energies for different sites aren't for one equilibrium. A relaxation volume is by how much the defect would swell the crystal at a fixed shape (which the bulk modulus also assumes), and directions are on the conventional cell's three axes.", "known_errors": "Against measurements, the main method's activation energies with equilibrium vacancies, taken at a pure element's chemical potential or midway between the two and not at these records' narrower limits, were 51% off on average (2.25 eV, and at worst 101% too high, for Mo in MoSi₂) for 10 cases in TiC, ZrC, NbC, NiAl, MoSi₂, TiSi₂, CoSi₂ and TiN, and 9 were too high. That misses our mark for the values. The other functionals erred alike. The cell's size and the search's limits explain a part. The rest, which wasn't tested, is probably that real samples are off stoichiometry, and diffuse by clusters of defects or along boundaries. So diffusion in a real film may be many decades faster. The barrier wasn't checked apart from the other terms. In tests, a final mesh 1.6 times as dense moved 9 barriers by 0.01 eV on average (0.4% of their size, and 0.03 eV at most), and 21 vacancies' formation energies by 0.03 eV on average (1.4% of their size, and 0.13 eV at most). Cells of twice the size moved 14 barriers by 0.09 eV on average (3.0% of their size, and 0.39 eV at most), and 12 vacancies' formation energies by 0.07 eV on average (2.3% of their size, and 0.29 eV at most). VASP in our DFT code's place moved 7 barriers by 0.01 eV on average (0.3% of their size, and 0.02 eV at most), and 4 vacancies' formation energies by 0.01 eV on average (0.3% of their size, and 0.02 eV at most). The search can miss a lower path or form. Of 53 routes that a test searched again, twice as hard and with other potentials, 4 ended with a saddle or a resting form over 0.1 eV lower, and 2 with one that much higher, by up to 23% of the barrier. Binding energies are less sure in proportion. The denser mesh moved 7 of them by 0.03 eV on average (9% of their size, and 0.06 eV at most), and the larger cells moved 10 by 0.04 eV (10%, and 0.14 eV at most).", "host": {"name": "TaB₂", "structure": "AlB₂ type", "space_group": "P6/mmm (191)", "r²SCAN lattice constants, Å": [3.09, 3.09, 3.304], "r²SCAN bulk modulus, GPa": 315, "supercell": "192 sites, at least 12.36 Å from their images", "formation energy, eV per atom": {"r²SCAN": -0.68, "PBEsol": -0.71, "RPBE": -0.63, "optB86b-vdW": -0.66}, "r²SCAN mean Bader charges, e": {"Ta": 1.52, "B": -0.76}}, "values": {"migration barrier, eV": {"r²SCAN": 5.34, "PBEsol": 5.49, "RPBE": 5.07, "optB86b-vdW": 5.17, "HSE06": 5.51}, "vacancy's formation energy, eV": {"against pure Ta": {"r²SCAN": 0.17, "PBEsol": 0.76, "RPBE": 0.18, "optB86b-vdW": 0.42}}, "binding energy of the lowest pair, eV": {"r²SCAN": 0.17, "PBEsol": 0.1, "RPBE": 0.13, "optB86b-vdW": 0.13}, "activation energy at a fixed concentration of vacancies, eV": {"r²SCAN": 5.18, "PBEsol": 5.39, "RPBE": 4.94, "optB86b-vdW": 5.04}, "r²SCAN binding energy of a pair 5.35 Å apart, partly with the quicker settings, eV": 0.0, "the path's highest hop that moves the guest": {"in which": "an atom of Ta moves 3.06 Å and the guest moves 1.05 Å", "its top over the lowest pair, eV": {"r²SCAN": 5.34, "PBEsol": 5.49, "RPBE": 5.07, "optB86b-vdW": 5.17, "HSE06": 5.51}}, "directions": "That barrier is for travel within the (0 0 1) plane or any equivalent. A vacancy that goes further than 5.6 Å from the guest wasn't tried, and might open more directions at that barrier.", "migration barrier in all three dimensions (an upper bound), eV": {"r²SCAN": 8.06, "PBEsol": 8.4, "RPBE": 7.63, "optB86b-vdW": 7.97}, "agreement": "r²SCAN, PBEsol, RPBE and optB86b-vdW put the migration barrier from 5.07 to 5.49 eV, a spread of 8% of r²SCAN's value."}, "rates": {"about": "Each is log₁₀ of a rate in s⁻¹, as ν exp(−E/kT) with that functional's energy. ν is 3.8 THz, the frequency in a sine-shaped well of the limiting hop's r²SCAN height, length and mass. That leaves out the entropy and the number of equivalent hops, which can add two or more decades, and an error of 0.1 eV is 0.75 decades at 400 °C.", "one pair's passages over the highest saddle": {"100 °C": {"r²SCAN": -59.6, "PBEsol": -61.5, "RPBE": -55.9, "optB86b-vdW": -57.2}, "400 °C": {"r²SCAN": -27.4, "PBEsol": -28.5, "RPBE": -25.4, "optB86b-vdW": -26.1}, "800 °C": {"r²SCAN": -12.5, "PBEsol": -13.2, "RPBE": -11.2, "optB86b-vdW": -11.7}}}, "the lowest form, in r²SCAN": {"form": "The guest lies off the sites, 1.04 Å from the nearest. Empty sites: Ta (1.0 Å from the guest), Ta (2.0 Å from the guest).", "guest's nearest atoms' distances, Å": {"B": [2.0, 2.0, 2.0, 2.0]}, "guest's Bader charge, e": 0.29, "guest's Bader volume, Å³": 11.0, "guest's moment, μB": 0.0, "relaxation volume, Å³": -3.4, "atoms around the guest (x y z from it, Å)": "B 1.04 -0.01 -1.71; B 1.04 -0.01 1.71; B -0.52 -0.91 1.71; B -0.52 -0.91 -1.71; B 0.99 1.78 -1.64; B 0.99 1.78 1.64; B -2.05 0.02 -1.64; B -2.05 0.02 1.64; Ta 2.56 0.89 0.00; Ta -2.06 -1.78 0.00; B 2.55 -0.90 1.63; B 2.55 -0.90 -1.63; B -0.53 2.66 -1.62; B -0.53 2.66 1.62; B -0.50 -2.66 1.63; B -0.50 -2.66 -1.63; B -2.04 1.78 -1.62; B -2.04 1.78 1.62"}, "the highest saddle, in r²SCAN": {"on a hop in which": "an atom of Ta moves 3.06 Å and the guest moves 1.05 Å", "guest's nearest atoms' distances, Å": {"B": [2.09, 2.09, 2.27, 2.28, 2.28, 2.28, 2.7, 2.7, 2.71, 2.71], "Ta": [2.61, 2.65, 2.65]}, "guest's Bader charge, e": 0.24, "guest's Bader volume, Å³": 9.6, "guest's moment, μB": 0.0, "relaxation volume, Å³": 1.7, "atoms around the guest (x y z from it, Å)": "B 0.00 1.19 -1.71; B 0.00 1.19 1.71; B -1.51 0.26 -1.68; B -1.51 0.26 1.68; B 1.51 0.26 -1.68; B 1.51 0.26 1.68; Ta 0.00 -2.61 0.00; Ta -1.57 2.13 0.00; Ta 1.57 2.13 0.00; B -1.47 -1.56 -1.64; B -1.47 -1.56 1.65; B 1.47 -1.56 -1.64; B 1.47 -1.56 1.65; Ta -2.98 -0.68 0.00; Ta 2.98 -0.68 0.00; B 0.00 -2.40 -2.06; B 0.00 -2.40 2.06; B 0.00 2.97 -1.66; B 0.00 2.97 1.66; Ta 0.00 -0.59 -3.43; Ta 0.00 -0.59 3.43"}, "path": {"about": "Energies here are r²SCAN's with the quicker settings, over form A, which is the lowest with the final ones. These hops can be repeated without end, and each round advances the guest by 1.55 Å along [1 1 0] on average.", "forms": {"A": {"energy, eV": 0.0, "form": "The guest lies off the sites, 1.04 Å from the nearest. Empty sites: Ta (1.0 Å from the guest), Ta (2.0 Å from the guest)."}}, "hops": [{"from": "A", "to": "A", "in which": "an atom of Ta moves 3.06 Å and the guest moves 1.05 Å", "top, eV": 5.29}, {"from": "A", "to": "A", "in which": "the guest moves 1.0 Å", "top, eV": 0.04}]}, "notes_on_the_results": {"doubts": ["In r²SCAN this ideal crystal would gain by forming vacancies at any chemical potentials, so a real one probably differs from it, and nothing is given for an equilibrium."]}, "run_times": ["r²SCAN relaxation of the perfect supercell, in our DFT code (192 atoms): 106 s on 16 vCPUs (AMD EPYC).", "r²SCAN single points at the full cutoff, on the fine mesh with a search for lower electronic states, and on the coarse mesh, in our DFT code, 5 runs (191 to 192 atoms): 583 to 1,866 s each on 16 vCPUs (AMD EPYC, Intel Xeon).", "single points in PBEsol, RPBE, optB86b-vdW, in our DFT code, 4 runs (191 to 192 atoms): 155 to 1,012 s each on 8 vCPUs (AMD EPYC).", "relaxations of a reference crystal or molecule in each functional, in our DFT code, 8 runs (1 to 36 atoms): 5 to 37 s each on 8 vCPUs (AMD EPYC).", "a search for forms and paths with the learned potential PET-OMat-S 1.0, which only proposes structures (191 atoms): 1,628 s on 8 vCPUs (AMD EPYC).", "a stretch of the search for the lowest path, which is many r²SCAN relaxations and elastic bands, in our DFT code, 4 runs (191 atoms): 3 to 3,462 s each on 16 vCPUs (AMD EPYC).", "single points in HSE06, in our DFT code (191 atoms): 68 s on one H200.", "a search for single sites' forms with the learned potential PET-OMat-S 1.0, which only proposes structures, 2 runs (191 to 192 atoms): 138 to 785 s each on 4 vCPUs (AMD EPYC).", "r²SCAN relaxations of one site, in our DFT code, 2 runs (191 to 192 atoms): 107 to 243 s each on 8 vCPUs (AMD EPYC, Intel Xeon).", "r²SCAN single points at the full cutoff, on the fine mesh with a search for lower electronic states, and on the coarse mesh, in our DFT code (192 atoms): 564 s on 32 vCPUs (AMD EPYC)."]}